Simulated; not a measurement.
{"formula": "YPdGa2Al", "space_group": "I-4m2", "property": "optical response and colour of a metal", "method": {"name": "r²SCAN", "program": "dft", "known_error": "In our tests on 21 metals, its reflectance near 633 nm missed the measured one by 4 percentage points in the median, but by 19 to 28 in copper, TiN and AuAl₂, and in an earlier test by 38 in VN."}, "notes": ["The spectrum is that of independent particles, without local fields or spin–orbit coupling. The free electrons' damping isn't calculated, but taken as 0.1 eV. The transitions between bands are smeared by 0.1 eV, and their lifetimes, which would smooth peaks and dips, are left out.", "A reflectance is a flat surface's at normal incidence, and the colour is that of its mirror reflection in daylight. They and ε are means over polarisations. The film is free-standing and has that mean ε, and the sunlight is AM1.5G. The sphere is far smaller than the wavelength, and a value for a range is a mean over photon energy.", "The lowest plasmon is taken as the first energy at which ε₁ rises through zero with an ε₂ under 2, or under 5 if that zero is sharp. The strongest peak of energy loss can lie far higher. Over 8 eV ε₁ often grazes zero, so the plasmon can be many eV wide, and another zero could have counted. Its energy hasn't been tested against measurement."], "values": {"unscreened_plasma_energy_of_free_electrons_eV": 4.71, "least_unscreened_plasma_energy_over_polarisations_eV": 4.63, "polarisation_of_plasmon_and_onset": "none, as they are those of the mean ε", "lowest_plasmon_eV": 14.56, "interband_onset_eV": null, "reflectance_percent": {"450 nm": 45, "550 nm": 46, "633 nm": 50, "650 nm": 51}, "permittivity_at_633_nm": {"ε1": -0.46, "ε2": 14}, "interband_ε2": {"0.5 eV": 31, "0.75 eV": 31, "1 eV": 35, "1.25 eV": 30, "1.5 eV": 19, "2 eV": 14, "3 eV": 12, "5 eV": 8.3}, "plasmonic_quality_−ε1/ε2_at_633_nm": 0.03, "colour_CIELAB": {"L*": 74, "a*": 1, "b*": 2, "C*": 3}, "sunlight_absorbed_by_an_opaque_piece_percent": 44, "daylight_through_a_10_nm_film_percent": 31, "width_of_hyperbolic_range_eV": 0.0, "absorption_of_a_small_sphere_in_water_um2_per_um3": {"400 to 700 nm": 17, "700 to 1350 nm": 6.3}, "mean_interband_ε2_from_800_to_2500_nm": 30}, "structure": {"cell": {"a": 4.04, "c": 11.096}, "sites": [["Y", "2a", 0, 0, 0], ["Pd", "2c", 0, 0.5, 0.25], ["Ga", "4e", 0, 0, 0.3907], ["Al", "2d", 0, 0.5, 0.75]], "relaxed_in": "r²SCAN", "starting_structure": "a calculated one from the Alexandria database"}, "ground_state": {"method": "r²SCAN", "program": "dft", "energy_above_hull_meV_per_atom": 77, "magnetic_order": "none"}, "notes_on_the_results": {"notes": ["The free electrons' plasma energy is 4.71 eV (4.7 across c and 4.6 along c). The mean ε₁ first rises through zero at 1.99 eV, but with an ε₂ of 14 that is too damped to count as a plasmon. The lowest zero that is sharp, or has little loss, is the plasmon at 14.56 eV.", "Up to 8 eV, the mean ε₂ of the transitions between bands has a local peak of 36 at 1.0 eV. It is already over 1 at 0.3 eV, the lowest energy that is looked at, so no onset is given. A clear window, in which it stays under 1 just above the plasmon, is looked for only where the plasmon lies under 5 eV.", "At 633 nm, by axis, ε is −3.0 + 13i across c and 4.7 + 16i along c. Depending on the polarisation, it reflects 52% across c and 46% along c, a contrast of 7 points by the unrounded values.", "The absorption of a small sphere of it in water has no strong, clear peak between 0.5 and 5 eV, but rises to 64 μm² per μm³ by 5 eV. The sphere's plasmon needs ε₁ near −3.5 and a small ε₂.", "From 2.66 eV to 3.30 eV, ε₁ is negative for one polarisation and positive for another, and that is the widest of several such stretches. But to count as hyperbolic it has to be larger in size than ε₂ in both, and no such range is 0.05 eV wide. Within that stretch it comes nearest at 3.12 eV, where ε is 3.2 + 13i across c and −1.1 + 12i along c."]}, "run_times": {"this_property": ["r²SCAN single point with independent-particle optics (5 atoms, 800 k-points, 400-point k-mesh for the optics, 68 bands, k·p interpolation between the k-points): 50 s on 4 vCPUs (AMD EPYC)."]}}